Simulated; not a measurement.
{"formula": "Ti2Ge", "space_group": "Pnma", "property": "altermagnetism and spin splitting", "method": {"name": "r²SCAN", "program": "dft", "known_error": "Its classing of a given order agreed with a second analysis for all 137 antiferromagnets in our tests, so it is as sure as the calculated order and structure."}, "notes": ["In the calculated order, spins are opposed in all of the Ti2–Ti2 pairs at 2.79 Å and in none of the Ti1–Ti2 pairs at 2.81 Å. An element's sites are numbered as they come in the structure. The real crystal's pattern can be another."], "caution": "Some of these results are doubtful; see the notes after them.", "values": {"is_altermagnet": false, "largest_spin_moment_within_a_sphere_μB": 0.47, "best_other_order_less_best_altermagnet_meV_per_magnetic_atom": -3.2}, "structure": {"cell": {"a": 5.416, "b": 4.279, "c": 8.23}, "sites": [["Ti", "4c", 0.1069, 0.25, 0.1929], ["Ti", "4c", 0.1547, 0.25, 0.5379], ["Ge", "4c", 0.184, 0.25, 0.864]], "relaxed_in": "r²SCAN", "starting_structure": "a calculated one from the Open Quantum Materials Database"}, "ground_state": {"method": "r²SCAN", "program": "dft", "energy_above_hull_meV_per_atom": 68, "magnetic_order": "antiferromagnetic", "kind_of_order_is_decided_in_this_method": false}, "notes_on_the_results": {"notes": ["It isn't an altermagnet, since an inversion takes one spin's atoms to the other's, which makes the two spins' bands the same at every k-point. Of the orders that were searched, the best altermagnet lies within 4 meV per Ti of it, which is too close to rank. That compares the best order of each sort on the structure and k-points of the search's rougher runs, and so leaves out what each gains by relaxing.", "The remaining notes are on the crystal's structure and ground state.", "The crystal lies 68 meV per atom above another structure of this formula, one from Alexandria in space group P-62m.", "The magnetic order is undecided, since the lowest states are too close to rank with confidence. DFT often gives a metal weak moments that the real one lacks, so this one's may not be real."]}}